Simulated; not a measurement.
{"formula": "Ba4Ag3Ge20", "space_group": "Pm-3n", "property": "relaxed structure and ground state", "method": {"name": "PBE", "program": "dft", "in_general": "The crystal is relaxed with density functional theory in a plane-wave PAW code, using PBE, a GGA functional, with spin. DFT starts from a learned potential's guess (PET-MAD or PET-OMat) where that lies near the starting structure, and from the starting structure too where the guess goes far. A few collinear magnetic orders are tried wherever a moment survives, and the relaxation keeps the starting symmetry unless such an order lowers it. All this is at 0 K, for perfectly ordered crystals, without zero-point energy, spin–orbit coupling, a Hubbard U or long-range dispersion forces."}, "values": {"volume_Å3_per_atom": 24.65, "density_g_per_cm3": 5.8, "formation_energy_eV_per_atom": -0.272, "band_gap_eV": 0.0, "magnetic_order": "none"}, "structure": {"cell": {"a": 11}, "sites": [["Ba", "2a", 0, 0, 0], ["Ba", "6c", 0.25, 0, 0.5], ["Ag", "6d", 0.25, 0.5, 0], ["Ge", "16i", 0.1829, 0.1829, 0.1829], ["Ge", "24k", 0, 0.1152, 0.3077]], "relaxed_in": "PBE", "starting_structure": "a calculated one from the Materials Project", "before_relaxation": {"space_group": "Pm-3n", "cell": {"a": 11.02}, "sites": [["Ba", "2a", 0, 0, 0], ["Ba", "6c", 0.25, 0, 0.5], ["Ag", "6d", 0.25, 0.5, 0], ["Ge", "16i", 0.1829, 0.1829, 0.1829], ["Ge", "24k", 0, 0.1152, 0.3073]]}}, "notes_on_the_results": {"notes": ["Relaxed Ba₄Ag₃Ge₂₀: space group Pm-3n, 54 atoms in the primitive cell, 24.65 Å³ per atom, 5.80 g/cm³", "Neighbours: Ba1 has 20 Ge (8 at 3.48 and 12 at 3.61 Å). Ba2 has 16 Ge (8 at 3.69 and 8 at 4.09 Å) and 4 Ag at 3.89 Å [4 more Ge at 4.28 Å]. Ag has 4 Ge at 2.58 Å and 4 Ba at 3.89 Å. Ge1 has 4 Ge (3 at 2.55 and 1 at 2.56 Å), 4 Ba (1 at 3.48 and 3 at 4.09 Å) and 3 Ag at 4.09 Å [9 more Ge at 4.02 to 4.14 Å]. Ge2 has 3 Ge (1 at 2.53 and 2 at 2.55 Å), 1 Ag at 2.58 Å and 3 Ba (1 at 3.61 and 2 at 3.69 Å) [1 more Ba at 4.28 Å].", "Formation energy: −0.272 eV per atom, from bcc Ba (space group Im-3m), fcc Ag (space group Fm-3m) and Ge (space group Fd-3m).", "Magnetism: no moments survive from a start with parallel spins.", "Band gap (PBE): none, so it is a metal. The density of states at the Fermi level, averaged over about 0.1 eV, is 0.31 per eV per atom."]}, "run_times": {"this_calculation": ["The learned potential PET-MAD, first guess at the structure, which DFT may not use (54 atoms): 9 s on 4 vCPUs (AMD EPYC).", "PBE single point, 3 runs (54 atoms): from 18 s (32 k-points, spin-polarised, light settings) to 39 s (5×5×5 k-mesh) on 16 vCPUs, summing to 83 s.", "PBE single point (54 atoms, 32 k-points, light settings): 23 s on 4 vCPUs (AMD EPYC).", "PBE relaxation (54 atoms, 32 k-points, 5 steps): 25 s on 16 vCPUs (AMD EPYC).", "PBE single point with band energies, 2 runs (54 atoms, 32 k-points, bands at 19 k-points): 43 to 62 s each on 16 vCPUs.", "Together these used 59 vCPU-minutes."]}}